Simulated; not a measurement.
{"formula": "Zr2Rh", "space_group": "I4/mcm", "property": "shifts of the vibrations at Γ with pressure", "method": {"name": "harmonic modes at Γ, from force constants by perturbation theory in r²SCAN, in cells with 2% less and more volume, with the shape and atoms relaxed", "program": "The DFT code, with our own scripts for the modes and their slopes", "known_error": "In our only test on a metal, Sb, the slope was nearly twice the measured one, while in 14 insulators without moments, half of 62 measured slopes, all under 10 cm⁻¹ per GPa, were met within 0.4."}, "notes": ["A Grüneisen parameter is −d ln ν/d ln V, and a slope is that times the frequency over the bulk modulus, both at zero pressure and 0 K.", "In our tests, two codes' Grüneisen parameters differed by up to 0.15 for lines above 170 cm⁻¹, and mostly by up to 0.4 for those from 90 to 150, and none under 90 was compared. For a line near 90 cm⁻¹ that pressure softens fast, they were −5.9 and −4.4.", "In our tests on 20 non-magnetic metals in r²SCAN, 1.5 times the k-points along each axis changed the highest line's Grüneisen parameter by 3% or less in 18, and by 10 and 14% in the other two.", "The k-points can move a metal's low modes far: in our tests a denser mesh raised one by half in one metal, and made a large imaginary one real in another.", "Wavevectors q are in the reciprocal axes of the conventional cell.", "The remaining notes are on the crystal's structure and ground state.", "A real form can lie above another if it is made at high pressure or temperature. DFT can also misrank two forms, as r²SCAN puts rutile above anatase, and hcp Co above bcc."], "caution": "Some of these results are doubtful; see the notes after them.", "values": {"highest_mode_slope_cm-1_per_GPa": 2.7, "highest_mode_gruneisen_parameter": 1.57, "least_gruneisen_parameter_of_modes_from_50_cm-1": null, "modes": [{"frequency_cm-1": 85, "symmetry": "Eg", "allowed_in": "Raman", "gruneisen_parameter": null, "slope_cm-1_per_GPa": null, "kinetic_energy_and_motion": "Rh 86%"}, {"frequency_cm-1": 90, "symmetry": "Eu", "allowed_in": "infrared", "gruneisen_parameter": 0.4, "slope_cm-1_per_GPa": 0.3, "kinetic_energy_and_motion": "Zr 67%, Rh 33%"}, {"frequency_cm-1": 107, "symmetry": "A2u", "allowed_in": "infrared", "gruneisen_parameter": 0.6, "slope_cm-1_per_GPa": 0.6, "kinetic_energy_and_motion": "Rh 64%, Zr 36%"}, {"frequency_cm-1": 117, "symmetry": "B1g", "allowed_in": "Raman", "gruneisen_parameter": 3.3, "slope_cm-1_per_GPa": 3.4, "kinetic_energy_and_motion": "Zr 100%"}, {"frequency_cm-1": 128, "symmetry": "B2g", "allowed_in": "Raman", "gruneisen_parameter": 3.2, "slope_cm-1_per_GPa": 3.5, "kinetic_energy_and_motion": "Zr 100%"}, {"frequency_cm-1": 131, "symmetry": "B1u", "allowed_in": "neither Raman nor infrared", "gruneisen_parameter": 3.2, "slope_cm-1_per_GPa": 3.6, "kinetic_energy_and_motion": "Zr 100%"}, {"frequency_cm-1": 137, "symmetry": "A1g", "allowed_in": "Raman", "gruneisen_parameter": 3.3, "slope_cm-1_per_GPa": 3.9, "kinetic_energy_and_motion": "Zr 100%"}, {"frequency_cm-1": 137, "symmetry": "A2g", "allowed_in": "neither Raman nor infrared", "gruneisen_parameter": 0.6, "slope_cm-1_per_GPa": 0.8, "kinetic_energy_and_motion": "Zr 87%"}, {"frequency_cm-1": 162, "symmetry": "Eg", "allowed_in": "Raman", "gruneisen_parameter": 0.7, "slope_cm-1_per_GPa": 1.0, "kinetic_energy_and_motion": "Zr 86%"}, {"frequency_cm-1": 167, "symmetry": "Eu", "allowed_in": "infrared", "gruneisen_parameter": 2.4, "slope_cm-1_per_GPa": 3.4, "kinetic_energy_and_motion": "Zr 69%, Rh 31%"}, {"frequency_cm-1": 202, "symmetry": "A2g", "allowed_in": "neither Raman nor infrared", "gruneisen_parameter": 1.57, "slope_cm-1_per_GPa": 2.7, "kinetic_energy_and_motion": "Rh 87%"}], "bulk_modulus_GPa": 116, "percent_change_of_axes_for_1_percent_of_volume": {"a": 0.22, "c": 0.55}}, "structure": {"cell": {"a": 6.487, "c": 5.669}, "sites": [["Zr", "8h", 0.1675, 0.6675, 0], ["Rh", "4a", 0, 0, 0.25]], "relaxed_in": "r²SCAN", "starting_structure": "a calculated one from the Materials Project"}, "ground_state": {"method": "r²SCAN", "program": "dft", "energy_above_hull_meV_per_atom": 7, "magnetic_order": "none"}, "notes_on_the_results": {"notes": ["The line at 85 cm⁻¹ moves too unevenly on the two sides to have a single slope. Squeezing and stretching give Grüneisen parameters of 0.87 and −1.66. Any other figure for such a line is the mean of the two sides', and counts as no value.", "If it's really a metal, free electrons largely hide the infrared lines.", "Its harmonic spectrum, by frozen waves, has a mode of 15i cm⁻¹ at q = (1/2, 1/2, 0), so the crystal may distort at 0 K, and all of this is for the undistorted structure.", "The remaining notes are on the crystal's structure and ground state.", "The crystal lies 7 meV per atom above another structure of this formula, one built by analogy with a form of Ti₂Rh, in space group I4/mmm."]}, "run_times": {"this_property": ["r²SCAN relaxation in a fixed cell, 5 runs (6 atoms, 9×9×9 k-mesh): from 8 s to 10 s (both of those: 3 steps) on 16 vCPUs (AMD EPYC), summing to 44 s.", "r²SCAN DFPT Γ-point phonons with their ground state, 3 runs (6 atoms, 9×9×9 k-mesh): 3.2 to 3.5 min each on 16 vCPUs (AMD EPYC), summing to 10 min.", "Together these used 2.9 vCPU-hours."]}}